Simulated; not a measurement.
{"formula": "LiAg4F5", "space_group": "I4", "property": "refractive index and optical absorption", "method": {"name": "r²SCAN by independent particles, moved to HSE06's gap, without excitons, local fields, phonons or spin–orbit coupling", "program": "dft", "known_error": "In our tests on 54 crystals with direct gaps over 1.2 eV, it missed the refractive index measured below the gap by 3% on average, while Abbe numbers were about a quarter too high, and absorption near the edge was often only half the measured."}, "notes": ["The onsets share the error of HSE06's gap. In our tests on 80 compounds of Cu or Ag, HSE06 missed the measured gap by 0.35 eV on average, and was usually too narrow.", "The remaining notes are on the crystal's structure and ground state.", "r²SCAN puts Cu's and Ag's filled d levels too high, so such a compound's gap is typically 1 to 2 eV too narrow, and can close."], "caution": "Some of these results are doubtful; see the notes after them.", "values": {"refractive_index_at_long_wavelengths": 2.01, "electronic_permittivity": 4.06, "refractive_index_at_589_nm": 2.18, "refractive_index_at_589_nm_by_polarisation": {"across c": 2.15, "along c": 2.26}, "birefringence_at_long_wavelengths": 0.034, "birefringence_at_589_nm": 0.112, "abbe_number": null, "onset_of_direct_absorption_at_1_per_μm_eV": 1.81, "onset_above_band_gap_eV": 0.14, "onset_of_direct_absorption_at_10_per_μm_eV": 2.93, "direct_absorption_at_589_nm_per_μm": 1.9, "efficiency_of_an_ideal_solar_cell_0.5_μm_thick_by_direct_absorption_percent": 22.4}, "structure": {"cell": {"a": 7.391, "c": 4.676}, "sites": [["Li", "2a", 0, 0, 0], ["Ag", "8c", 0.0498, 0.32, 0.5333], ["F", "2a", 0, 0, 0.5775], ["F", "8c", 0.1355, 0.2314, 0.0414]], "relaxed_in": "r²SCAN", "starting_structure": "a calculated one from the Alexandria database"}, "ground_state": {"method": "r²SCAN", "program": "dft", "energy_above_hull_meV_per_atom": 20, "magnetic_order": "none"}, "notes_on_the_results": {"notes": ["Every transition is moved up by 1.04 eV, which makes the least direct gap 1.78 eV, as in HSE06. The band gap in HSE06 is 1.67 eV, and without phonons nothing is absorbed between the two.", "The transition across r²SCAN's least direct gap, at Γ, is weak: its Kane energy 2|p|²/m is 0.11 eV, as a mean over polarisations (0.17 across c and 0.00 along c). That is summed over the 2 transitions within about 0.03 eV of the lowest. The first transition at that point whose mean Kane energy is 1 eV or more lies 2.79 eV higher.", "Some polarisation reaches 1 per μm at 1.79 eV, and at 2.34 eV all of them do, a spread of 0.55 eV. By axis, it is first reached at 1.79 eV across c and 2.34 eV along c.", "Up to 9 eV, the mean ε₂, smoothed by 0.1 eV, has peaks of 2.2 at 3.5 eV and 2.3 at 7.0 eV.", "Light of 589 nm lies above the direct gap, so the index there is the real part of a complex one, which we haven't tested and which can change fast with the wavelength. The mean index rises by 0.0841 from 656 to 486 nm, for an Abbe number of 14.1, which doesn't count, since the crystal absorbs at or near those wavelengths.", "Sunlight (AM1.5G) offers 23.3 mA/cm² above the band gap of 1.67 eV, of which a film 500 nm thick on a mirror, with no reflection at its front, absorbs 17.8 by direct transitions. With only the radiative loss of a perfect absorber with that gap, a film's efficiency would be 22.4%. That is as uncertain as the absorption near the edge.", "The shift exceeds the gap that it corrects, so the strength of the absorption near the edge is uncertain."]}, "run_times": {"this_property": ["HSE06 single point with band energies (10 atoms, 6×6×6 k-mesh, bands at 4 k-points): 37 s on 16 vCPUs (AMD EPYC).", "r²SCAN single point with independent-particle optics (10 atoms, 256 k-points, 128-point k-mesh for the optics, 86 bands, k·p interpolation between the k-points): 33 s on 4 vCPUs (AMD EPYC).", "r²SCAN single point with independent-particle optics (10 atoms, 256 k-points, 1 k-point for the optics, 14 empty bands): 16 s on 4 vCPUs (AMD EPYC).", "Together these used 13 vCPU-minutes."]}}